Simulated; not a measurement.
{"reaction": "[Cu(H₂O)₆]²⁺ + C₃H₆NO₃⁻ ⇌ [Cu(C₃H₆NO₃)(H₂O)₄]⁺ + 2 H₂O", "what": "Binding of C₃H₆NO₃⁻, to give Cu(II) with 1 × L-serinate, at a net charge of +1", "ligand": {"name": "L-serinate", "as_a_neutral_molecule": "C₃H₇NO₃", "SMILES_without_its_movable_protons,_and_with_its_donors_numbered": "[NH2:1][C@@H](C[O-:4])C([O-:2])=[O:3]"}, "about": "An equilibrium in water at 25 °C and infinite dilution, of the sort that decides what wet etches, cleans and polishes dissolve and keep in solution. A complex here has one central atom, and is given in its lowest form found, with whatever number of bound waters that has. Ions and ligands are crossed to fill series, so many of these species would really precipitate, polymerise or react further, or form too slowly to be seen, and none of that is considered.", "series": ["Binding of C₃H₆NO₃⁻, to give M(II) with 1 × L-serinate, at a net charge of +1", "Binding of L, with a charge of −1, to give Cu(II) with 1 × L, at a net charge of +1", "Binding of C₃H₆NO₃⁻, to give Cu(II) with n × L-serinate, at a net charge of +2 − n"], "method": {"solvent": "There are two models of the water, both inside a continuum. The fuller one gives each solute 12 explicit outer waters, beyond any that are bound to its centre. The other has no outer waters. The continuum has no hydrogen bonds, and hydrates small or highly charged ions too weakly, so without outer waters a reaction that neutralises charge is often too favourable by many powers of ten.", "structures": "The learned potential OrbMol-v2, with a cheap continuum and corrections from DFT, searched the number of bound waters, the donors, the protons' places, the shape and the conformation. The lowest forms were then relaxed in B3LYP-D4 by PySCF, in C-PCM water with SMD's radii, with def2-SVP on H to F, def2-TZVP on heavier atoms (less the main groups' f functions), and diffuse functions on N, chalcogens and halogens. They were ranked by their free energy in ωB97M-V, the main method, less 8 kJ/mol for each bound water, which is our estimate of its gain from outer waters. The lowest was given outer waters, as were any close second and any likely form with one or two more bound waters, which may last only among outer ones. The lowest of those was then taken, by that method and the potential's vibrations, or by DFT's own where those were in doubt. It's used in every method. The model with no outer waters uses the form from which that cluster was begun, which needn't be its own lowest. Except under its clusters, a species is described below as it is with no outer waters.", "outer_waters": "The learned potential searched about 250 arrangements of the outer waters on that form, and B3LYP-D4 relaxed the whole of the likeliest cluster in which the solute keeps its protons and ligands. Its vibrations are from one-sided differences of DFT's forces, less the potential's estimate of their anharmonic error. A solute X has the chemical potential of X(H₂O)₁₂, less that of (H₂O)₁₂ at a twelfth of the liquid's concentration. One minimum so stands for the liquid's many arrangements. Bound waters may come off as it relaxes, which leaves more than 12 outer ones, and those further ones are subtracted at water's own chemical potential. The solute's conformation isn't searched again among the waters, so it may keep an inner hydrogen bond that they would really open. A free ligand, or an ion with only water's ligands, usually has the mean of two or three independent searches. Any CCSD(T) value with outer waters is ωB97M-V's, plus what CCSD(T) changes in the reaction without them, in which each proton is for this counted as H₃O⁺ less H₂O. There is none if a species has another form among the waters.", "free_energies": "All methods share the terms for nuclear motion: a rigid rotor with B3LYP-D4's unscaled harmonic vibrations, from differences of its forces, with Grimme's free-rotor entropy for modes under about 100 cm⁻¹. Small imaginary wavenumbers, which waters' nearly free turns often give, count as real. The terms include the spin's multiplicity and the symmetry number, which for a complex and its clusters is that of its donors on the nearest ideal polyhedron, halved if it's chiral and its ligand isn't. A linear complex has the whole molecule's, if that is larger. Other forms, conformers and orbital degeneracy aren't counted. Solutes are at 1 mol/L, and water is the pure liquid.", "energies": "Final energies are single points by PySCF, in the def2-TZVPD basis with density fitting, in SMD's continuum of water at 25 °C, with SMD18's radii for Br and I and at least 2 Å for each metal. Elements past Kr have def2's scalar-relativistic core potentials, and there is no other relativity, no spin–orbit coupling and no counterpoise correction. The second continuum is C-PCM, with 1.2 times the van der Waals radii (1.32 Å for H, and at least 2.4 Å for metals) and no surface tensions. The values in a vacuum are on the same structures. There most ions with two or more negative charges don't bind their last electrons, which only the basis holds in. Open shells are unrestricted. Several fillings of the centre's open shell were tried where its levels lie close.", "water": "With outer waters, a water molecule's chemical potential is the step from (H₂O)₁₂ to (H₂O)₁₃, by the means of about 16 searches of each. Without them, it's that of one molecule in the continuum, at 55.34 mol/L.", "properties": "Charges, spins and Wiberg's bond orders are of ωB97M-V's orbitals in SMD, in intrinsic atomic orbitals that are built on the free atoms' Hartree–Fock orbitals. The frontier levels are that calculation's too, where the lowest empty one is often a diffuse state, and the dipole is about the centre of mass.", "tests": "Of 464 species that were searched again with twice the starts, 13 came out over 14 kJ/mol lower with outer waters, which is 2.5 powers of ten in a constant, and 13 as much higher. The largest fall was 25 kJ/mol. Of 925 searches of outer waters on ions that had several, 1 ended over 25 kJ/mol above their middle one, or the lower of two. Such a stray is left out, but wouldn't be noticed in a complex with a ligand, which nearly always has only one. In 189 reactions with no outer waters, ωB97M-V/def2-QZVPPD was 2.9 kJ/mol from the main method on average (4.2% of their free energies' mean size). In 189 reactions with no outer waters, ωB97M-V by Psi4 was 0.9 kJ/mol from the main method on average (1.3% of their free energies' mean size).", "runs": "The runs below include those on rival forms, whose warnings needn't apply to the forms that are used."}, "results": [{"model": "with 12 outer waters", "equation": "[Cu(H₂O)₆]²⁺ + C₃H₆NO₃⁻ ⇌ [Cu(C₃H₆NO₃)(H₂O)₄]⁺ + 2 H₂O", "known_error": "Against 553 binding constants that were measured, or follow from measured constants, ωB97M-V's values with 12 outer waters were 2.5 powers of ten off on average (50% of their mean size), with a mean error of +1.8. The other methods' average misses were: PBE0-D3(BJ) 3.3, r²SCAN-D4 2.9, CCSD(T) 2.5 (on 131). Between like-charged cases that differ only in the ion or the ligand, the 2741 changes were off by 67% of their measured mean size, and 92% of the 1754 of a power of ten or more had the right sign. Within one oxidation state, the 2708 changes were off by 67% of their measured mean size, and 92% of the 1736 of a power of ten or more had the right sign. The check of ωB97M-V, whose marks were 2 powers of ten, 50% and 85%, was missed. For the 172 with a ligand that we class, like this one, as binding by two donors, the mean error was +2.3, with a standard deviation of 1.8. For the 137 with this case's charges, the mean error was +1.3, with a standard deviation of 2.0. For the 59 with this ion, the mean error was +2.8, with a standard deviation of 2.0. For the 3 with this ligand, the mean error was +3.3.", "scatter": "Independent searches of one solute's outer waters scatter by about 6 kJ/mol, which here is a standard deviation of about 1.3 in the value.", "log₁₀ K of binding": {"ωB97M-V": 10.7, "PBE0-D3(BJ)": 11.9, "r²SCAN-D4": 11.2}, "agreement": "The 3 methods agree in sign, and span 1.2, or 11% of ωB97M-V's value. They share the structures and the model of the water, whose errors aren't in that spread."}, {"model": "with no outer waters", "equation": "[Cu(H₂O)₆]²⁺ + C₃H₆NO₃⁻ ⇌ [Cu(C₃H₆NO₃)(H₂O)₄]⁺ + 2 H₂O", "known_error": "Against 553 binding constants that were measured, or follow from measured constants, ωB97M-V's values with no outer waters were 9.3 powers of ten off on average (185% of their mean size), with a mean error of +9.3. The other methods' average misses were: PBE0-D3(BJ) 10.0, r²SCAN-D4 10.1, LC-ωPBE-D3(BJ) 10.4, CCSD(T) 9.1 (on 188). Between like-charged cases that differ only in the ion or the ligand, the 2741 changes were off by 121% of their measured mean size, and 93% of the 1754 of a power of ten or more had the right sign. Within one oxidation state, the 2708 changes were off by 120% of their measured mean size, and 93% of the 1736 of a power of ten or more had the right sign. The check of ωB97M-V, whose marks were 2 powers of ten, 50% and 85%, was missed. For the 172 with a ligand that we class, like this one, as binding by two donors, the mean error was +9.8, with a standard deviation of 4.6. For the 137 with this case's charges, the mean error was +7.7, with a standard deviation of 4.2. For the 59 with this ion, the mean error was +9.6, with a standard deviation of 5.4. For the 3 with this ligand, the mean error was +8.5.", "log₁₀ K of binding": {"ωB97M-V": 18.0, "PBE0-D3(BJ)": 19.3, "r²SCAN-D4": 19.9, "LC-ωPBE-D3(BJ)": 20.4}, "agreement": "The 4 methods agree in sign, and span 2.4, or 13% of ωB97M-V's value. They share the structures and the model of the water, whose errors aren't in that spread.", "in_another_continuum": {"ωB97M-V in C-PCM": 22.5}}], "free_energy's_parts_kJ_per_mol": {"ωB97M-V energy in a vacuum": -858.4, "ωB97M-V SMD solvation": 762.8, "B3LYP-D4 nuclear motion, with spin and symmetry": -7.4, "total with no outer waters": -103.0, "ωB97M-V change to the model with outer waters": 41.8, "total with 12 outer waters": -61.2}, "species": [{"species": "[Cu(H₂O)₆]²⁺", "spin": "doublet", "spins_tried": ["doublet"], "ωB97M-V_⟨S²⟩": 0.751, "coordination_number": 6, "shape": "octahedral", "bonds_to_the_centre": [{"donor": "H₂O", "B3LYP-D4_lengths_Å": [2.022, 2.025, 2.027, 2.028, 2.302, 2.309], "ωB97M-V_bond_orders": [0.18, 0.18, 0.18, 0.18, 0.07, 0.07]}], "ωB97M-V_charges_e": {"Cu": 1.49, "H₂O, on average": 0.09}, "ωB97M-V_spin_on_the_centre": 0.81, "most_positive_proton": {"on": "O", "ωB97M-V_charge_e": 0.442, "B3LYP-D4_bond_length_Å": 0.973}, "ωB97M-V_levels_eV": {"highest filled": -11.1, "lowest empty": -1.126}, "ωB97M-V_dipole_D": 3.8, "ωB97M-V_SMD_solvation_energy_kJ_per_mol": -919.8, "B3LYP-D4_zero_point_energy_kJ_per_mol": 385.2, "B3LYP-D4_symmetric_stretch_of_the_bonds_to_the_centre_cm⁻¹": 373, "symmetry_number": 24, "searched": {"relaxations by the learned potential": 264, "constitutions ranked by DFT": 8, "forms that DFT began to relax": 6}, "other_forms": [{"form": "[Cu(H₂O)₅]²⁺", "spin": "doublet", "shape": "square pyramidal", "donors": {"H₂O": 5}, "free_energy_above_it_with_no_outer_waters_kJ_per_mol": {"ωB97M-V": 5.5, "PBE0-D3(BJ)": 2.9, "r²SCAN-D4": 5.8, "LC-ωPBE-D3(BJ)": -0.2}}, {"form": "[Cu(H₂O)₄]²⁺", "spin": "doublet", "shape": "square planar", "donors": {"H₂O": 4}, "free_energy_above_it_with_no_outer_waters_kJ_per_mol": {"ωB97M-V": 33.1, "PBE0-D3(BJ)": 29.0, "r²SCAN-D4": 35.6, "LC-ωPBE-D3(BJ)": 23.6}}], "its_clusters_with_outer_waters": [{"hydrogen_bonds_given_to_the_outer_waters": 12, "hydrogen_bonds_taken_from_them": 5, "ωB97M-V_charge_on_them_e": 0.58, "B3LYP-D4_bonds_to_the_centre_Å": {"H₂O": [2.018, 2.023, 2.03, 2.035, 2.403, 2.435]}, "ωB97M-V_chemical_potential_less_that_with_no_outer_waters_kJ_per_mol": -25.5}, {"hydrogen_bonds_given_to_the_outer_waters": 12, "hydrogen_bonds_taken_from_them": 4, "ωB97M-V_charge_on_them_e": 0.6, "B3LYP-D4_bonds_to_the_centre_Å": {"H₂O": [1.963, 1.994, 2.066, 2.082, 2.33, 2.508]}, "ωB97M-V_chemical_potential_less_that_with_no_outer_waters_kJ_per_mol": -27.8}, {"hydrogen_bonds_given_to_the_outer_waters": 12, "hydrogen_bonds_taken_from_them": 4, "ωB97M-V_charge_on_them_e": 0.62, "B3LYP-D4_bonds_to_the_centre_Å": {"H₂O": [2.004, 2.019, 2.022, 2.033, 2.425, 2.428]}, "ωB97M-V_chemical_potential_less_that_with_no_outer_waters_kJ_per_mol": -25.9}]}, {"species": "C₃H₆NO₃⁻", "spin": "singlet", "the_ligands'_movable_protons_are_on": {"alcohol O": 1}, "most_positive_proton": {"on": "O", "ωB97M-V_charge_e": 0.382, "B3LYP-D4_bond_length_Å": 0.977}, "ωB97M-V_most_negative_donor's_charge_e": -0.78, "ωB97M-V_levels_eV": {"highest filled": -9.376, "lowest empty": 1.134}, "ωB97M-V_dipole_D": 9.94, "ωB97M-V_SMD_solvation_energy_kJ_per_mol": -302.2, "B3LYP-D4_zero_point_energy_kJ_per_mol": 261.7, "symmetry_number": 1, "searched": {"relaxations by the learned potential": 352, "constitutions ranked by DFT": 6, "forms that DFT began to relax": 11}, "its_clusters_with_outer_waters": [{"hydrogen_bonds_given_to_the_outer_waters": 1, "hydrogen_bonds_taken_from_them": 7, "ωB97M-V_charge_on_them_e": -0.46, "ωB97M-V_chemical_potential_less_that_with_no_outer_waters_kJ_per_mol": -17.2}, {"hydrogen_bonds_given_to_the_outer_waters": 2, "hydrogen_bonds_taken_from_them": 6, "ωB97M-V_charge_on_them_e": -0.38, "ωB97M-V_chemical_potential_less_that_with_no_outer_waters_kJ_per_mol": -5.8}, {"hydrogen_bonds_given_to_the_outer_waters": 2, "hydrogen_bonds_taken_from_them": 7, "ωB97M-V_charge_on_them_e": -0.45, "ωB97M-V_chemical_potential_less_that_with_no_outer_waters_kJ_per_mol": -11.1}]}, {"species": "[Cu(C₃H₆NO₃)(H₂O)₄]⁺", "spin": "doublet", "spins_tried": ["doublet"], "ωB97M-V_⟨S²⟩": 0.752, "coordination_number": 6, "shape": "octahedral", "opposite_each_other": ["H₂O and H₂O", "H₂O and amine N of C₃H₆NO₃", "H₂O and carboxyl O of C₃H₆NO₃"], "bonds_to_the_centre": [{"donor": "carboxyl O of C₃H₆NO₃", "B3LYP-D4_lengths_Å": [1.964], "ωB97M-V_bond_orders": [0.24]}, {"donor": "amine N of C₃H₆NO₃", "B3LYP-D4_lengths_Å": [2.008], "ωB97M-V_bond_orders": [0.26]}, {"donor": "H₂O", "B3LYP-D4_lengths_Å": [2.045, 2.061, 2.404, 2.411], "ωB97M-V_bond_orders": [0.15, 0.15, 0.06, 0.06]}], "ωB97M-V_charges_e": {"Cu": 1.4, "C₃H₆NO₃": -0.6, "H₂O, on average": 0.05}, "ωB97M-V_spin_on_the_centre": 0.74, "the_ligands'_movable_protons_are_on": {"alcohol O": 1}, "most_positive_proton": {"on": "O", "ωB97M-V_charge_e": 0.438, "B3LYP-D4_bond_length_Å": 0.972}, "ωB97M-V_levels_eV": {"highest filled": -9.959, "lowest empty": -0.456}, "ωB97M-V_dipole_D": 16.75, "ωB97M-V_SMD_solvation_energy_kJ_per_mol": -397.6, "B3LYP-D4_zero_point_energy_kJ_per_mol": 527.5, "symmetry_number": 1, "searched": {"relaxations by the learned potential": 220, "constitutions ranked by DFT": 32, "forms that DFT began to relax": 9}, "other_forms": [{"form": "[Cu(C₃H₆NO₃)(H₂O)₃]⁺", "spin": "doublet", "shape": "square pyramidal", "donors": {"amine N of C₃H₆NO₃": 1, "carboxyl O of C₃H₆NO₃": 1, "H₂O": 3}, "the_ligands'_movable_protons_are_on": {"alcohol O": 1}, "free_energy_above_it_with_no_outer_waters_kJ_per_mol": {"ωB97M-V": 0.2, "PBE0-D3(BJ)": -2.6, "r²SCAN-D4": -0.6, "LC-ωPBE-D3(BJ)": -4.8}}, {"form": "[Cu(C₃H₆NO₃)(H₂O)₂]⁺", "spin": "doublet", "shape": "square pyramidal", "donors": {"amine N of C₃H₆NO₃": 1, "alcohol OH of C₃H₆NO₃": 1, "carboxyl O of C₃H₆NO₃": 1, "H₂O": 2}, "the_ligands'_movable_protons_are_on": {"alcohol O, bound to the centre": 1}, "free_energy_above_it_with_no_outer_waters_kJ_per_mol": {"ωB97M-V": 4.0, "PBE0-D3(BJ)": 2.1, "r²SCAN-D4": 5.7, "LC-ωPBE-D3(BJ)": -4.6}}], "B3LYP-D4_harmonic_wavenumbers_cm⁻¹": "15 45 53 65 83 89 106 108 111 126 141 143 156 162 170 186 238 243 262 268 275 313 326 335 359 367 403 481 484 492 513 573 610 623 637 670 771 826 858 925 1002 1061 1090 1131 1166 1229 1267 1316 1364 1393 1436 1467 1568 1573 1577 1587 1601 1649 3042 3100 3104 3482 3485 3552 3741 3743 3765 3795 3815 3817 3818 3844", "B3LYP-D4_atoms_Å": "Cu 0.000 0.000 0.000; N -1.226 1.554 0.340; C -2.057 1.831 -0.858; C -1.701 3.157 -1.517; O -0.373 3.092 -2.040; C -1.957 0.668 -1.865; O -1.093 -0.251 -1.613; O -2.694 0.666 -2.858; H -1.818 1.312 1.138; H -0.683 2.375 0.620; H -3.114 1.902 -0.559; H -1.783 3.965 -0.771; H -2.423 3.352 -2.326; O -1.353 -1.467 1.352; O 1.167 0.253 1.680; O 1.119 -1.645 -0.474; O 1.609 1.450 -1.041; H 2.037 0.996 -1.783; H 2.050 -1.570 -0.206; H 1.720 1.049 1.610; H -0.849 -2.201 1.737; H -0.123 3.961 -2.387; H 0.654 0.365 2.499; H 0.989 2.090 -1.458; H 1.136 -1.825 -1.429; H -1.772 -1.035 2.113", "its_clusters_with_outer_waters": [{"hydrogen_bonds_given_to_the_outer_waters": 10, "hydrogen_bonds_taken_from_them": 6, "ωB97M-V_charge_on_them_e": 0.28, "B3LYP-D4_bonds_to_the_centre_Å": {"amine N of C₃H₆NO₃": [2.002], "carboxyl O of C₃H₆NO₃": [2.009], "H₂O": [2.028, 2.052, 2.456, 2.487]}, "ωB97M-V_chemical_potential_less_that_with_no_outer_waters_kJ_per_mol": -14.0}], "the_first_cluster's_B3LYP-D4_atoms_Å": "Cu 0.000 0.000 0.000; N -1.427 1.393 0.173; C -2.131 1.608 -1.109; C -1.789 2.958 -1.754; O -0.415 3.089 -2.108; C -1.837 0.470 -2.092; O -0.818 -0.281 -1.813; O -2.528 0.330 -3.104; H -2.087 1.027 0.872; H -1.048 2.275 0.553; H -3.219 1.615 -0.940; H -2.029 3.756 -1.036; H -2.423 3.094 -2.643; O -1.418 -1.840 0.797; O 0.724 0.249 1.904; O 1.401 -1.399 -0.440; O 1.592 1.750 -0.768; H 2.151 1.234 -1.391; H 1.872 -1.723 0.360; H 1.201 1.115 2.004; H -1.033 -2.353 1.540; H -0.263 2.788 -3.046; H 0.052 0.177 2.633; H 0.940 2.262 -1.298; H 2.083 -1.024 -1.058; H -1.445 -2.434 0.017; O 5.529 -0.559 -3.033; H 5.922 -1.351 -2.633; H 6.118 0.165 -2.767; O 2.919 -0.134 -2.258; H 3.850 -0.293 -2.540; H 2.341 -0.272 -3.042; O 0.341 5.421 -0.908; H 1.301 5.553 -0.930; H 0.179 4.624 -1.466; O 2.189 -2.032 2.131; H 3.069 -2.034 2.535; H 1.836 -1.116 2.231; O -1.050 -0.347 3.837; H -0.864 -0.092 4.753; H -0.822 -1.305 3.768; O 0.109 2.242 -4.587; H 0.348 1.289 -4.484; H -0.671 2.247 -5.161; O -0.247 -2.875 3.094; H -0.348 -3.750 3.499; H 0.707 -2.776 2.871; O -1.420 -3.004 -1.750; H -0.635 -3.544 -1.928; H -1.147 -2.085 -1.961; O 2.027 2.573 1.720; H 2.072 2.368 0.750; H 2.932 2.733 2.023; O 0.823 -0.353 -4.009; H 0.645 -1.078 -4.627; H 0.201 -0.481 -3.253; O -3.238 -0.183 2.041; H -2.771 -0.864 1.507; H -2.652 -0.106 2.820; O -0.375 3.979 1.419; H -0.149 4.544 0.648; H 0.484 3.586 1.674"}], "run_times": ["a search by a learned potential (OrbMol-v2, with a cheap continuum), with single points by B3LYP-D4 in C-PCM water in PySCF, 3 runs (3 to 19 atoms): 18 to 197 s each on 8 vCPUs (AMD EPYC).", "relaxation of the likeliest forms by B3LYP-D4 in C-PCM water, in PySCF (19 atoms): 597 s on 8 vCPUs (AMD EPYC).", "a search by a learned potential (OrbMol-v2, with a cheap continuum), with single points and forces by B3LYP-D4 in C-PCM water in PySCF, 2 runs (13 to 19 atoms): 180 to 230 s each on 8 vCPUs (AMD EPYC).", "relaxation of the likeliest forms by B3LYP-D4 in C-PCM water, in PySCF, 3 runs (3 to 13 atoms): 17 to 262 s each on 4 vCPUs (AMD EPYC).", "vibrations by B3LYP-D4 in C-PCM water, in PySCF, 2 runs (3 to 13 atoms): 5 to 291 s each on 4 vCPUs (AMD EPYC).", "def2-TZVPD single points in PySCF, in four functionals in SMD water, and in ωB97M-V also in C-PCM and a vacuum, 12 runs (3 to 26 atoms): 11 to 1,247 s each on 4 vCPUs (AMD EPYC).", "vibrations by B3LYP-D4 in C-PCM water, in PySCF, 6 runs (13 to 26 atoms): 98 to 1,586 s each on 16 vCPUs (AMD EPYC, Intel Xeon).", "a search of outer waters by a learned potential (OrbMol-v2, with a cheap continuum), 7 runs (49 to 62 atoms): 512 to 1,164 s each on 32 vCPUs (AMD EPYC, Intel Xeon).", "relaxation with outer waters by B3LYP-D4 in C-PCM water, in PySCF, 6 runs (49 to 55 atoms): 456 to 1,263 s each on 16 vCPUs (AMD EPYC).", "vibrations with outer waters by B3LYP-D4 in C-PCM water, in PySCF, 20 runs (49 to 62 atoms): 897 to 2,746 s each on 32 vCPUs (AMD EPYC, Intel Xeon).", "def2-TZVPD single points in PySCF, in three functionals in SMD water, 6 runs (49 to 55 atoms): 690 to 1,498 s each on 16 vCPUs (AMD EPYC).", "a search by a learned potential (OrbMol-v2, with a cheap continuum), with single points and forces by B3LYP-D4 in C-PCM water in PySCF (29 atoms): 672 s on 16 vCPUs (AMD EPYC).", "relaxation of the likeliest forms by B3LYP-D4 in C-PCM water, in PySCF (29 atoms): 974 s on 16 vCPUs (AMD EPYC).", "def2-TZVPD single points in PySCF, in four functionals in SMD water, and in ωB97M-V also in C-PCM and a vacuum (29 atoms): 1,232 s on 8 vCPUs (AMD EPYC).", "relaxation with outer waters by B3LYP-D4 in C-PCM water, in PySCF (62 atoms): 1,501 s on 32 vCPUs (Intel Xeon).", "def2-TZVPD single points in PySCF, in three functionals in SMD water (62 atoms): 1,493 s on 32 vCPUs (AMD EPYC)."]}